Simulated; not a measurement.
{"material": "amorphous SiO₂/largely crystalline HfO₂ with an oxide layer of 50% Ba and 50% V", "family": "dipole layers between amorphous silica and largely crystalline hafnia", "design": {"dopant": "Ba", "codopant": "V", "share": 50}, "added_cations_1e14_per_cm2": {"Ba": 3.63, "V": 3.63}, "method": "Learned potentials made this structure. NEP89 quenched the two films, and PET-MAD relaxed them, and then, with every mass set to 25 u, melted the middle of the stack at 5000 K, held it at 3200 K for 4.5 ps, cooled it to 1400 K in 9 ps and then to 100 K, and relaxed it. r²SCAN at 500 eV (PAW, Γ point, dipole correction) then relaxed it for up to 12 steps, towards 0.12 eV/Å. Atoms tagged 0 stayed where the potentials put them, and those tagged 2 moved as one body. The undoped stacks' and crystalline oxides' values were calculated beforehand in the DFT code, with the same PAW files. A threshold shift is the vacuum step of a blank, which is the same stack with a layer of HfO₂, less this stack's.", "check_against_measurements": "This method missed its check: for six elements, differences between mean shifts were 0.32 V off, where 0.25 was allowed and predicting no change gives 0.44. That supports a large change's direction, and not its size. The other quantities are unchecked. No measured shift was compared for Ba. No measured shift was compared for V.", "limits": "There is no silicon channel, gate metal or fixed charge, and the layer was put at the interface by hand. The potentials have no explicit long-range electrostatics. PET-MAD's energies favour large dipoles more than r²SCAN's do, so it probably exaggerates differences between layers. The slab's free faces can set its gap. The melt's height is fixed by an assumed volume for each oxide, which the added thickness mostly repeats.", "note": "This is one small glass. Its step scatters from glass to glass by 0.6 to 1.2 V, depending on the layer, so only the mean of many is a prediction. A state's shares are as the DFT code divides it among the atoms, and another division would give other shares.", "zero_of_the_shifts": "The blank only adds HfO₂ to HfO₂, which should shift nothing, yet its vacuum step lies 0.26 ± 0.05 V from that of the stack with no layer, for an unknown cause. So the zero of these shifts is unsure by about that much, and those from the blank were mostly more negative than the measured ones.", "threshold_shift_of_all_cells_V": {"mean": -0.621, "standard_error": 0.083, "cells": 127, "mean_from_the_stack_with_no_layer": -0.362}, "r2SCAN": {"vacuum_step_hafnia_less_silica_eV": -0.839, "slab_gap_eV": 1.658, "highest_filled_state_shares": {"Si": 0.0, "O": 0.94, "Hf": 0.04, "Ba": 0.01, "V": 0.0}, "lowest_empty_state_shares": {"Si": 0.02, "O": 0.26, "Hf": 0.0, "Ba": 0.0, "V": 0.71}, "threshold_shift_V": -0.557, "largest_force_left_eV_per_angstrom": 0.11, "dopants": {"Ba": {"effective_coordination_number": 6.03, "oxygen_bond_angstrom": 2.759, "share_of_its_oxygens_on_Si": 0.17, "share_of_its_oxygens_on_Hf": 0.61}, "V": {"effective_coordination_number": 3.95, "oxygen_bond_angstrom": 1.731, "share_of_its_oxygens_on_Si": 0.4, "share_of_its_oxygens_on_Hf": 0.2}}, "Si_O_Si_bridges": 44, "oxygens_on_one_Si": 8, "O_O_bonds": 0}, "structure_from_the_learned_potentials": {"cell_angstrom": [10.5, 10.5, 30.0], "elements": "Si O O Si O O O O O O O O O O Si O O O O Si O Si O Si O O O Si O O Si O Si Si O O O O O Si O O Si Si Si Si Si O O O O O O Si Si O O O Si Si Si Si O O O O O O Si Si O O O O Hf O O Hf Hf O O Hf O O O O O Hf Hf O O Hf Hf O O Hf O O O O O Hf O O O Hf Hf Hf O O Hf O O O Hf O O O O O O O O Hf O Hf Hf Hf Hf O O O O O O O O Hf Hf Hf Hf O O O O O O O Ba O O O O O V Ba O V O Ba Ba O O O V V", "tags": "1001111100110100100000001010110110011001000101000001100100111100111110012212212222211111122211212111212122211212122211221122112121112212122211111111111111111111111111", "positions_angstrom": [[5.734, 5.786, 9.907], [6.033, 1.217, 6.4], [3.886, 8.082, 8.716], [2.339, 4.572, 13.087], [2.948, 1.917, 10.2], [0.05, 7.027, 11.783], [9.998, 0.497, 10.014], [6.628, 7.187, 10.032], [4.447, 2.524, 8.127], [1.002, 2.716, 5.364], [3.06, 3.184, 12.631], [7.676, 2.562, 11.607], [8.086, 0.843, 8.086], [1.419, 7.979, 9.801], [3.244, 1.565, 8.657], [6.092, 9.52, 7.932], [1.355, 4.83, 11.818], [9.304, 9.105, 8.135], [6.905, 5.936, 6.129], [1.547, 9.244, 5.967], [5.449, 5.414, 8.379], [9.769, 4.477, 8.596], [0.288, 3.91, 7.496], [2.596, 6.413, 6.09], [6.443, 0.899, 13.068], [10.462, 9.365, 5.688], [7.83, 9.559, 10.208], [6.982, 0.121, 7.103], [4.318, 5.976, 10.673], [3.543, 5.7, 13.174], [2.14, 1.703, 5.978], [9.12, 4.807, 11.75], [3.984, 6.803, 12.059], [4.805, 9.402, 8.904], [7.857, 9.764, 6.034], [8.854, 3.469, 9.475], [2.675, 7.791, 12.032], [8.753, 5.523, 7.906], [1.642, 5.239, 5.492], [2.711, 1.845, 11.811], [5.622, 3.816, 6.228], [9.032, 7.354, 6.071], [8.516, 5.862, 6.342], [7.914, 1.665, 12.942], [4.952, 2.414, 6.576], [10.443, 0.435, 11.602], [9.152, 8.893, 6.5], [4.192, 6.049, 6.071], [2.104, 0.169, 5.426], [2.278, 7.878, 5.385], [9.487, 4.816, 5.481], [7.474, 8.715, 12.603], [0.652, 9.507, 11.873], [5.515, 5.344, 6.743], [2.284, 7.912, 8.468], [5.266, 9.543, 10.467], [2.138, 6.531, 7.645], [2.01, 1.713, 7.614], [8.836, 10.3, 9.133], [1.22, 8.094, 11.393], [0.024, 5.496, 11.251], [8.074, 3.891, 10.849], [3.814, 0.082, 8.494], [1.738, 9.137, 7.571], [0.12, 5.356, 9.656], [1.49, 4.558, 14.424], [6.702, 4.69, 10.572], [3.752, 0.782, 12.492], [4.928, 0.631, 13.611], [0.465, 4.179, 5.906], [3.65, 2.209, 5.629], [6.35, 7.107, 14.817], [7.309, 10.099, 24.57], [2.061, 3.088, 24.587], [7.662, 8.245, 20.395], [2.062, 10.093, 24.575], [4.505, 6.585, 24.636], [2.386, 8.332, 20.518], [5.934, 3.088, 23.096], [9.749, 3.092, 24.633], [7.309, 3.096, 24.564], [0.689, 10.094, 23.104], [9.75, 6.596, 24.627], [4.708, 1.502, 14.957], [4.884, 6.466, 17.15], [6.167, 4.785, 19.017], [3.484, 10.076, 20.747], [4.85, 3.094, 19.305], [7.457, 4.838, 20.534], [2.061, 6.596, 24.586], [4.505, 3.083, 24.631], [0.691, 3.095, 23.112], [2.213, 4.833, 20.511], [0.734, 4.765, 19.074], [10.074, 4.843, 22.818], [4.924, 10.075, 19.274], [2.097, 8.341, 22.624], [0.954, 10.092, 21.012], [6.208, 10.135, 20.931], [4.658, 10.277, 17.136], [7.346, 8.343, 22.619], [10.438, 6.824, 18.835], [10.072, 8.344, 22.812], [0.94, 6.694, 20.807], [2.1, 4.846, 22.631], [8.604, 8.344, 24.201], [3.353, 1.336, 24.209], [7.555, 1.297, 20.468], [3.729, 8.315, 18.907], [7.347, 4.851, 22.615], [2.326, 1.353, 20.523], [4.504, 10.086, 24.634], [3.593, 4.821, 18.964], [9.75, 10.094, 24.627], [8.6, 1.343, 24.198], [7.344, 1.344, 22.612], [0.958, 1.28, 18.998], [6.236, 6.589, 20.962], [10.073, 1.347, 22.814], [4.818, 1.337, 22.812], [3.475, 6.578, 20.737], [0.718, 6.591, 17.059], [4.823, 4.84, 22.821], [3.353, 8.335, 24.209], [8.646, 3.212, 20.297], [4.912, 6.574, 19.248], [8.601, 4.843, 24.201], [10.177, 10.103, 19.428], [5.935, 10.089, 23.101], [0.934, 3.04, 20.966], [6.215, 1.361, 18.983], [8.716, 10.046, 20.826], [2.097, 1.348, 22.624], [4.821, 8.337, 22.818], [4.901, 9.556, 14.1], [7.311, 6.595, 24.58], [8.921, 1.136, 18.85], [0.692, 6.594, 23.109], [5.94, 6.59, 23.106], [3.356, 4.837, 24.214], [10.198, 2.907, 19.034], [9.739, 3.356, 17.199], [6.216, 8.34, 19.057], [6.18, 3.042, 20.979], [9.132, 0.634, 12.52], [3.689, 1.327, 18.972], [8.311, 2.498, 14.226], [1.119, 8.578, 18.903], [9.378, 4.82, 15.118], [5.333, 7.653, 12.292], [7.364, 9.55, 15.137], [1.116, 1.508, 11.954], [4.614, 2.866, 17.203], [3.439, 3.097, 20.774], [6.474, 8.681, 14.126], [2.183, 4.242, 16.782], [6.622, 4.51, 15.802], [6.628, 8.581, 11.073], [2.41, 1.287, 16.417], [7.463, 1.882, 16.531], [2.733, 8.292, 16.559], [8.696, 6.338, 20.086], [9.105, 8.463, 18.875], [7.845, 6.443, 17.039], [6.422, 6.067, 16.32], [4.02, 1.321, 16.632]]}, "structure_after_r2SCAN": {"cell_angstrom": [10.5, 10.5, 30.0], "elements": "Si O O Si O O O O O O O O O O Si O O O O Si O Si O Si O O O Si O O Si O Si Si O O O O O Si O O Si Si Si Si Si O O O O O O Si Si O O O Si Si Si Si O O O O O O Si Si O O O O Hf O O Hf Hf O O Hf O O O O O Hf Hf O O Hf Hf O O Hf O O O O O Hf O O O Hf Hf Hf O O Hf O O O Hf O O O O O O O O Hf O Hf Hf Hf Hf O O O O O O O O Hf Hf Hf Hf O O O O O O O Ba O O O O O V Ba O V O Ba Ba O O O V V", "tags": "1001111100110100100000001010110110011001000101000001100100111100111110012212212222211111122211212111212122211212122211221122112121112212122211111111111111111111111111", "positions_angstrom": [[5.783, 5.695, 9.908], [6.033, 1.217, 6.4], [3.886, 8.082, 8.716], [2.348, 4.44, 13.07], [2.944, 1.879, 10.208], [0.142, 6.885, 11.829], [10.01, 0.419, 10.032], [6.682, 7.09, 10.001], [4.447, 2.524, 8.127], [1.002, 2.716, 5.364], [3.082, 3.041, 12.677], [7.738, 2.413, 11.553], [8.086, 0.843, 8.086], [1.394, 7.944, 9.785], [3.244, 1.565, 8.657], [6.092, 9.52, 7.932], [1.381, 4.636, 11.773], [9.304, 9.105, 8.135], [6.905, 5.936, 6.129], [1.547, 9.244, 5.967], [5.449, 5.414, 8.379], [9.769, 4.477, 8.596], [0.288, 3.91, 7.496], [2.596, 6.413, 6.09], [6.445, 0.735, 12.984], [10.462, 9.365, 5.688], [7.825, 9.503, 10.202], [6.982, 0.121, 7.103], [4.35, 5.832, 10.646], [3.536, 5.586, 13.13], [2.14, 1.703, 5.978], [9.149, 4.678, 11.749], [4.01, 6.669, 12.013], [4.805, 9.402, 8.904], [7.857, 9.764, 6.034], [8.879, 3.423, 9.439], [2.739, 7.695, 11.944], [8.753, 5.523, 7.906], [1.642, 5.239, 5.492], [2.727, 1.725, 11.818], [5.622, 3.816, 6.228], [9.032, 7.354, 6.071], [8.516, 5.862, 6.342], [7.912, 1.504, 12.895], [4.952, 2.414, 6.576], [10.462, 0.309, 11.612], [9.152, 8.893, 6.5], [4.192, 6.049, 6.071], [2.104, 0.169, 5.426], [2.278, 7.878, 5.385], [9.487, 4.816, 5.481], [7.517, 8.52, 12.582], [0.666, 9.379, 11.9], [5.515, 5.344, 6.743], [2.284, 7.912, 8.468], [5.274, 9.441, 10.469], [2.138, 6.531, 7.645], [2.01, 1.713, 7.614], [8.818, 10.277, 9.143], [1.253, 7.986, 11.382], [0.059, 5.368, 11.269], [8.106, 3.772, 10.832], [3.814, 0.082, 8.494], [1.738, 9.137, 7.571], [0.117, 5.33, 9.669], [1.484, 4.459, 14.395], [6.731, 4.573, 10.56], [3.761, 0.631, 12.454], [4.949, 0.404, 13.548], [0.465, 4.179, 5.906], [3.65, 2.209, 5.629], [6.334, 6.85, 14.759], [7.093, 9.593, 24.469], [1.845, 2.582, 24.486], [7.424, 7.772, 20.306], [1.846, 9.587, 24.474], [4.289, 6.079, 24.535], [2.16, 7.836, 20.419], [5.718, 2.582, 22.995], [9.533, 2.586, 24.532], [7.093, 2.59, 24.462], [0.473, 9.588, 23.003], [9.534, 6.089, 24.526], [4.73, 1.133, 14.97], [4.739, 6.033, 17.047], [5.955, 4.285, 18.923], [3.275, 9.588, 20.618], [4.648, 2.609, 19.21], [7.241, 4.346, 20.444], [1.845, 6.089, 24.485], [4.289, 2.577, 24.53], [0.475, 2.589, 23.012], [2.009, 4.346, 20.417], [0.534, 4.277, 19.004], [9.858, 4.337, 22.717], [4.714, 9.565, 19.156], [1.882, 7.835, 22.523], [0.743, 9.592, 20.902], [5.998, 9.626, 20.813], [4.41, 9.759, 17.023], [7.13, 7.837, 22.518], [10.183, 6.321, 18.766], [9.856, 7.838, 22.711], [0.721, 6.205, 20.717], [1.884, 4.34, 22.53], [8.388, 7.838, 24.1], [3.137, 0.83, 24.108], [7.332, 0.811, 20.363], [3.503, 7.803, 18.809], [7.131, 4.345, 22.514], [2.113, 0.85, 20.409], [4.288, 9.58, 24.533], [3.376, 4.347, 18.856], [9.534, 9.588, 24.526], [8.384, 0.837, 24.097], [7.128, 0.838, 22.511], [0.752, 0.776, 18.879], [6.013, 6.097, 20.854], [9.857, 0.84, 22.713], [4.602, 0.83, 22.711], [3.26, 6.084, 20.648], [0.405, 6.07, 16.964], [4.607, 4.334, 22.72], [3.137, 7.829, 24.108], [8.421, 2.728, 20.19], [4.694, 6.073, 19.152], [8.385, 4.337, 24.1], [9.944, 9.611, 19.339], [5.719, 9.583, 23.0], [0.717, 2.523, 20.86], [5.993, 0.864, 18.867], [8.5, 9.57, 20.741], [1.881, 0.842, 22.523], [4.605, 7.831, 22.717], [4.938, 9.306, 13.934], [7.095, 6.088, 24.479], [8.709, 0.659, 18.762], [0.476, 6.088, 23.008], [5.724, 6.084, 23.005], [3.14, 4.33, 24.113], [9.996, 2.412, 18.964], [9.598, 2.906, 17.129], [6.0, 7.854, 18.948], [5.965, 2.536, 20.877], [9.15, 0.48, 12.527], [3.466, 0.837, 18.809], [8.268, 2.314, 14.198], [0.889, 8.067, 18.792], [9.295, 4.604, 15.141], [5.389, 7.476, 12.23], [7.33, 9.322, 15.122], [1.139, 1.373, 11.969], [4.426, 2.438, 17.13], [3.221, 2.595, 20.654], [6.48, 8.429, 14.087], [1.961, 3.69, 16.716], [6.485, 4.204, 15.626], [6.647, 8.47, 11.062], [2.291, 0.884, 16.198], [7.31, 1.559, 16.43], [2.43, 7.798, 16.504], [8.479, 5.835, 20.005], [8.87, 7.976, 18.81], [7.695, 6.018, 17.032], [6.288, 5.725, 16.223], [3.867, 0.863, 16.586]]}, "run_times": ["melt and quench of 2 cells with the learned potential PET-MAD, 64 runs (166 atoms): 2,913 to 5,235 s each on 4 vCPUs (AMD EPYC, Intel Xeon).", "r²SCAN relaxation, 128 runs (166 atoms): 122 to 1,188 s each on 16 vCPUs (AMD EPYC, Intel Xeon).", "HSE06 single point, 4 runs (166 atoms): 581 to 1,053 s each on 16 vCPUs (AMD EPYC)."]}